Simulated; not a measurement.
{"formula": "Mn2Al3", "space_group": "P4_132", "property": "dilute substitutional solute", "of": {"solute": "Cu"}, "method": {"name": "r²SCAN supercell, relaxed in a fixed cell and corrected for its strain", "program": "dft", "known_error": "In pure non-magnetic metals, plain r²SCAN missed 22 measured heats of solution by 0.13 eV on average and up to 0.5, 32 changes of volume by 0.6 Å³ and up to 3.8, with transition metals' the worst, and 18 bindings with a vacancy by 0.07 eV and up to 0.2, and all three heats at saturation were 0.3 to 0.7 eV too high; no compound was checked; no magnet was checked in this functional."}, "notes": ["One atom of Cu took the place of one of Al or Mn in an antiferromagnetic supercell of 80 atoms that repeats every 11.3 Å, and the atoms were relaxed in the fixed cell. Each of six unlike sites was calculated.", "The remaining notes are on the crystal's structure and ground state.", "r²SCAN can give a metal moments that are too large, or that the real one lacks, and can choose the wrong order."], "caution": "The crystal's structure or ground state is in some doubt; see the notes after the results.", "values": {"replaces": "Al", "heat_of_solution_from_its_element_eV": -0.18, "chemical_potential_of_the_replaced_atom_for_that_heat_from_its_element_eV": -0.16, "heat_of_solution_at_saturation_eV": 0.15, "change_of_volume_Å3_per_solute_atom": -3.7}, "structure": {"cell": {"a": 6.538}, "sites": [["Mn", "8c", 0.0638, 0.0638, 0.0638], ["Al", "12d", 0.125, 0.2011, 0.4511]], "relaxed_in": "r²SCAN", "starting_structure": "a calculated one from the Materials Project"}, "ground_state": {"method": "r²SCAN", "program": "dft", "energy_above_hull_meV_per_atom": 92, "magnetic_order": "antiferromagnetic"}, "notes_on_the_results": {"notes": ["Its heat of solution on Al is −0.18 eV, counted from fcc Cu (space group Fm-3m), so dissolving it gives off heat. By these energies the host lies above a mixture of other phases, and so can't grow in equilibrium. The conditions that those would set stand in for its growth, with a chemical potential, counted from the element at 0 K, of −0.16 eV for Al. The heat would be −0.06 eV on Al, −0.06 eV on Al, −0.02 eV on Al, 0.01 eV on Mn and 0.03 eV on Mn. At saturation the heat on Al is 0.15 eV, with chemical potentials, counted from the elements at 0 K, of −0.32 eV for Cu and −0.16 eV for Al, in equilibrium with solid Mn₃Al₅ from Alexandria, solid MnAl from the Materials Project and solid MnCuAl₂ from the Materials Project. That heat depends on how stable solid Mn₃Al₅ really is, for which only a predicted structure was used. The higher the heat at saturation, the less dissolves. The host lies 92 meV per atom above its competing phases of other formulas, and is taken as level with them for the chemical potentials, which is a convention: setting them by the host and some of those phases could move a heat by many times that much.", "With the Cu on Al, relaxing moves the nearest atoms: 6 Mn by 0.02 Å outwards; 6 Al by 0.09 Å inwards on average. The Cu stays on the site, and as nearest neighbours has 6 Al at 2.66 to 2.69 Å and 6 Mn at 2.70 to 2.78 Å. By the cell's stress and the host's bulk modulus, each atom of Cu would shrink the crystal by 3.7 Å³, or 26% of a mean atom's volume. The Cu has next to no moment.", "On Al the Cu would change the volume by −3.9 Å³, and has 6 Al at 2.62 to 2.75 Å and 6 Mn at 2.69 to 2.85 Å. On Al it would change the volume by −4.0 Å³, and has 6 Al at 2.62 to 2.71 Å and 6 Mn at 2.68 to 2.81 Å. On Al it would change the volume by −3.6 Å³, and has 6 Al at 2.60 to 2.71 Å and 6 Mn at 2.73 to 2.78 Å. On Mn it would change the volume by +3.1 Å³, and has 3 Mn at 2.50 Å and 9 Al at 2.55 to 2.85 Å.", "No site between the atoms was calculated. Each cell was relaxed again after the Cu had been pushed 0.3 Å off its place, so that no symmetry could hold it. That gained no more than 0.02 eV. A lower form may still have been missed. Zero-point motion and the entropy of vibrations are left out.", "The remaining notes are on the crystal's structure and ground state.", "In its magnetic order, a distortion strains the crystal by up to 0.9% and shifts atoms by up to 0.04 Å, which is averaged out in the structure that is given."]}, "run_times": {"this_property": ["Choice of a supercell: 1 s on 16 vCPUs (Intel Xeon).", "r²SCAN single point (40 atoms, 250 k-points, spin-polarised): 69 s on 16 vCPUs (AMD EPYC).", "r²SCAN single point, 20 runs (spin-polarised): from 49 s (40 atoms, 250 k-points) to 11 min (80 atoms, 5×5×5 k-mesh) on 16 vCPUs (AMD EPYC), summing to 72 min.", "r²SCAN relaxation in a fixed cell, 18 runs (80 atoms, 16 k-points, spin-polarised): from 92 s (4 steps) to 2.9 min (5 steps) on 16 vCPUs (AMD EPYC), summing to 38 min.", "Together these used 30 vCPU-hours.", "Its runs, timed or not, include those on the perfect crystal, but not any shared ones behind its elements' energies and its competing phases."]}}